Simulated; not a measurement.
{"formula": "CaO", "space_group": "Fm-3m", "property": "barrier to an ion's migration", "of": {"ion": "Ca", "charge": 2, "mechanism": "interstitial", "path": "the easiest"}, "method": {"name": "r²SCAN in a supercell, on paths from nudged elastic bands in the learned potential PET-MAD", "program": "The DFT code, with UPET 0.3.1 and ASE 3.30 for the paths", "known_error": "For insulators' own interstitials we have compared only four barriers with measurements, and plain r²SCAN was 0.2 to 0.4 eV too low for F in three fluorites, and 0.06 for Ag in AgBr."}, "notes": ["The barrier is the least energy, above the lowest form of one isolated interstitial, at which the hops that were found join into an endless path. The energy to make the interstitial, its binding to other defects, and zero-point motion are left out.", "The supercell has 54 atoms and repeats every 10.2 Å, with the crystal's lattice held. The interstitial is made by adding Ca²⁺, against a uniform background charge, so no polaron goes with it.", "The potential's own values and the hops' lengths come from structures that the learned potential PET-MAD relaxed and DFT didn't. The potential was trained on r²SCAN, and has no notion of charge.", "Within one search, any second potential only recalculates the energies, with no atom moved, and its figures aren't given here.", "Fixed settings of the search for hops, unless a run says otherwise: BFGS relaxes the defect's forms to 0.015 eV/Å or for 150 steps, whichever comes first. A band starts with 5 to 9 images between its ends, and has springs of 1 eV/Å² and the improved tangent. FIRE moves it to 0.3 eV/Å or for 25 steps, and then, with its top image climbing and looser limits for the others, to 0.04 eV/Å or for 80 steps. A band that passes a resting place is split there. A top image that hasn't settled is then moved on its own, by BFGS. A hop is given up if its ends relax to other places, if over 0.12 eV/Å is left on its top image, or if an atom jumps over 2.2 Å between images. In a larger cell BFGS relaxes each form and saddle to 0.01 eV/Å or for 110 steps, with a saddle kept from moving along its band. Any band still running 120 minutes into the search is stopped, and so is any relaxation at 180 minutes.", "Fixed settings of DFT's correction of a hop: it takes up to 10 quasi-Newton steps, which start from the potential's force constants and move no atom over 0.2 Å. They end once the next is predicted to change the energy by under 0.02 eV, or 0.06 after the last that is allowed, and that change is added. A saddle whose first forces reach 0.15 eV/Å (rms) is also tested by a step off it, if any step is left.", "The remaining notes are on the crystal's structure and ground state.", "The gap in r²SCAN is typically 20 to 30% too narrow, by our tests."], "caution": "Some of these results are doubtful; see the notes after them.", "values": {"barrier_eV": 0.87, "path_crosses_the_crystal": "in all three directions", "hops_calculated_in_DFT": [{"between": "two like interstitial sites", "atoms_move_by_Å": [2.07, 2.07], "saddle_above_the_lowest_form_eV": 0.87}], "neighbours_of_the_ion_that_moves_farthest": {"at_the_limiting_saddle": "3 O at 2.10 Å and 4 Ca at 2.55 to 2.67 Å", "nearest_other_atom_there": "O at 2.59 Å", "nearest_O_there_had_they_not_moved": "1.96 Å"}, "by_the_learned_potential_alone": {"barrier_without_size_correction_eV": null, "energies_along_the_limiting_hop_without_size_correction_eV": [0.0, 0.14, 0.52, 0.76, 0.49, 0.13, 0.0], "limiting_hop_bows_by_Å": 0.0}}, "structure": {"cell": {"a": 4.795}, "sites": [["Ca", "4a", 0, 0, 0], ["O", "4b", 0.5, 0.5, 0.5]], "relaxed_in": "r²SCAN", "starting_structure": "a measured one from the Crystallography Open Database"}, "ground_state": {"method": "r²SCAN", "program": "dft", "energy_above_hull_meV_per_atom": 0, "magnetic_order": "none"}, "notes_on_the_results": {"notes": ["As the potential relaxes it in this supercell, without DFT, the interstitial is at (0.25, 0.25, 0.25), with 4 O at 2.12 Å and 4 Ca at 2.49 Å.", "For the interstitial, DFT's energy is that of a structure which the potential relaxed and DFT didn't, since DFT's forces on it were already small.", "The barrier isn't corrected for the strain between the defect and its periodic copies, which is often worth 0.1 eV. The potential's correction, from a cell of 324 atoms (17.6 Å), wasn't applied, since its energies, on structures that it relaxed and DFT didn't, shift there against each other by up to 0.15 eV, which is more than strain would explain, so the cell's size may matter more than usual. By a sum over point charges, the charge's interaction with its copies makes the barrier too high by about 0.5 eV divided by the static permittivity, which wasn't calculated.", "On the potential's interstitial and saddle, r²SCAN found forces of 0.12 eV/Å (rms). Relaxing the saddle in r²SCAN moved atoms by up to 0.06 Å. That took 1 step for the saddle.", "The potential's own barrier has no value, since the top of a hop that may decide the barrier changes from 0.76 to 0.60 eV between supercells of 54 and 324 atoms. Taken as they stand, its energies give 0.76 eV in this supercell.", "The search follows a limited number of forms and hops, and can miss a lower path. Of 5 candidate hops, 4 were followed to a saddle, and 1 of those proved to be several hops in a row."]}, "run_times": {"this_property": ["The learned potential PET-MAD, relaxations and nudged elastic bands for an interstitial's hops (55 atoms, at least 4 paths, minima and saddles relaxed again with 325 atoms): 5.6 min on 16 vCPUs (Intel Xeon).", "The learned potential PET-MAD, finite-difference Hessian to precondition DFT's steps, 2 runs (55 atoms): 48 to 51 s each on 4 vCPUs (AMD EPYC).", "r²SCAN single point, 3 runs (55 atoms, 1 k-point, charged cell): 7 to 25 s each on 4 vCPUs, summing to 49 s.", "Together these used 1.7 vCPU-hours."]}}